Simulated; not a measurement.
{"formula": "Cs2MoO4", "space_group": "Pnma", "property": "band gap", "method": {"name": "HSE06, without phonons or spin–orbit coupling, but for the values that name the coupling", "program": "dft"}, "notes": ["Coordinates of k are in the reciprocal axes of the conventional cell."], "values": {"band_gap_eV": 6.18, "gap_type": "direct", "valence_top_at": "Γ", "conduction_bottom_at": "Γ", "least_direct_gap_eV": 6.18, "band_gap_with_spin_orbit_eV": 6.18}, "structure": {"cell": {"a": 8.543, "b": 6.539, "c": 11.626}, "sites": [["Cs", "4c", 0.0101, 0.25, 0.2058], ["Cs", "4c", 0.3299, 0.25, 0.9152], ["Mo", "4c", 0.2745, 0.25, 0.5785], ["O", "4c", 0.206, 0.25, 0.4344], ["O", "4c", 0.4811, 0.25, 0.5811], ["O", "8d", 0.2028, 0.0281, 0.6482]], "relaxed_in": "r²SCAN", "starting_structure": "a calculated one from the Materials Project"}, "ground_state": {"method": "r²SCAN", "program": "dft", "energy_above_hull_meV_per_atom": 0, "band_gap_eV": 5.09, "magnetic_order": "none"}, "notes_on_the_results": {"notes": ["The valence bands are as high at a point near k = (0, 0.33, 0), to within 0.01 eV.", "Spin–orbit coupling doesn't change the gap in r²SCAN on this structure, and so is taken not to change HSE06's."], "on_the_method": {"known_error": "In our tests on 35 oxides of early transition metals to which it gave over 4 eV, HSE06's gap was always wider than the measured one, mostly an edge of absorption, by 1.0 eV on average."}}, "run_times": {"this_property": ["HSE06 single point with band energies (28 atoms, 12 k-points, bands at 9 k-points): 45 s on 32 vCPUs (AMD EPYC).", "r²SCAN+SOC single point with band energies (28 atoms, 18 k-points, with a search for the band edges over many further k-points): 29 s on 16 vCPUs (AMD EPYC).", "Together these used 32 vCPU-minutes.", "Of these, the runs added for a study of the band edges with spin–orbit coupling (methods run: r²SCAN+SOC) used 7.7 vCPU-minutes.", "A calculation may also rest on runs that weren't added for it."]}}